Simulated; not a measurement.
{"formula": "YAu2", "space_group": "I4/mmm", "property": "core-level shift in X-ray photoemission", "of": {"line": "Y 3d", "reference": "yttrium, in space group 194"}, "method": {"name": "r²SCAN without spin–orbit coupling, with a core electron lifted to the Fermi level on one atom in a supercell of 27 atoms, and the valence electrons relaxed (ΔSCF). Our own script subtracts the reference crystal's result", "program": "VASP 6.6.1", "known_error": "In our tests on 43 lines of metals it missed the measured shifts by 0.3 eV on average, and Pd's and Pt's in intermetallics were about 0.6 too high."}, "notes": ["A positive shift is a higher binding energy than the reference's. The initial-state part is from the level's depth in the ground state, and the screening part is positive where the hole is screened less well than in the reference. Satellites, vibrations and surfaces are left out.", "The level's depth is from the crystal's own cell, and the screening part from two runs of the supercell with the same settings, with the hole and without. There the hole's atom is a species of its own, and the others may have softer PAW files.", "The reference was calculated at its measured structure."], "values": {"binding_energy_from_the_fermi_level_eV": 156.37, "binding_energy_shift_eV": 0.57, "initial_state_part_eV": 0.13, "screening_part_eV": 0.44, "counted_from": "the Fermi level", "reference_counted_from": "the Fermi level"}, "structure": {"cell": {"a": 3.727, "c": 9.014}, "sites": [["Y", "2a", 0, 0, 0], ["Au", "4e", 0, 0, 0.3347]], "relaxed_in": "r²SCAN", "starting_structure": "a calculated one from the Materials Project"}, "ground_state": {"method": "r²SCAN", "program": "our DFT code", "energy_above_hull_meV_per_atom": 0, "magnetic_order": "none"}, "run_times": {"this_property": ["VASP, r²SCAN ground state with its core levels, 2 runs (3,888 k-points): 54 s (2 atoms) and 67 s (3 atoms) on 16 vCPUs.", "VASP, r²SCAN ΔSCF core-level binding energy from a ground state and a core-hole run, 2 runs: 8.7 min (27 atoms, 45 k-points) and 9.4 min (36 atoms, 3×3×3 k-mesh) on 16 vCPUs (AMD EPYC).", "Together these used 5.4 vCPU-hours.", "Its runs, timed or not, include those on its reference."]}}